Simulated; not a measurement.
{"formula": "ZnGa2Te4", "space_group": "I-4", "property": "surface energy and band edges", "of": {"face": "(1 0 0)", "termination": "2 Te, with ZnGa2 at 1.59 Å beneath it as cut"}, "method": {"name": "r²SCAN+rVV10 on a slab, with HSE06 for the band edges that are marked so", "program": "dft", "known_error": "In our tests on ten faces, ionisation energies were on average 0.4 eV off in HSE06 and 0.8 in r²SCAN, and up to 1.1 and 1.7 too low (MgO), and seven faces' affinities 0.3 and 0.4 eV off on average, and up to 0.9 and 1.2; the surface energy is untested."}, "notes": ["The band edges are the crystal's own, and leave out the face's states in the gap.", "The cut isn't flat, but goes round some atoms.", "The cut breaks 2.8 Ga–Te (2.63 Å) and 2.8 Zn–Te (2.65 Å) bonds per nm², for the two new faces together.", "The slab is bare and stoichiometric. A learned potential (PET-OMat) chose its cut and starting positions, from which r²SCAN+rVV10 relaxed it, with its middle held. A reconstruction may have been missed.", "The remaining notes are on the crystal's structure and ground state.", "The gap in r²SCAN+rVV10 is typically 20 to 30% too narrow, by our tests.", "With spin–orbit coupling a gap in r²SCAN+rVV10 is usually too narrow, so it needn't be nearer the real one than the gap without."], "structure": {"cell": {"a": 5.971, "c": 11.811}, "sites": [["Zn", "2a", 0, 0, 0], ["Ga", "2b", 0, 0, 0.5], ["Ga", "2c", 0, 0.5, 0.25], ["Te", "8g", 0.2327, 0.2645, 0.6335]], "relaxed_in": "r²SCAN+rVV10", "starting_structure": "a calculated one from the Materials Project", "slab": {"atoms": 42, "thickness_A": 17.9, "surface_cell": {"a": 5.97, "b": 11.81, "gamma": 90.0}}}, "values": {"surface_energy_J_per_m2": 0.55, "ionisation_energy_eV": 5.77, "electron_affinity_eV": 4.39, "ionisation_energy_hse06_eV": 6.0, "electron_affinity_hse06_eV": 4.2, "gap_at_face_eV": 1.07, "filled_surface_states_above_valence_top_eV": 0.31, "tensile_surface_stress_averaged_over_directions_N_per_m": 0.1, "outer_atoms_move_out_from_slab_middle_A": {"Te": 0.11}}, "ground_state": {"method": "r²SCAN+rVV10", "program": "dft", "energy_above_hull_meV_per_atom": 0, "magnetic_order": "none"}, "notes_on_the_results": {"notes": ["The values leave out spin–orbit coupling, which takes the crystal's gap from 1.38 to 1.11 eV, and can move both band edges."]}, "run_times": {"this_property": ["The learned potential PET-OMat, first guess at the structure, which DFT may not use (7 atoms): 9 s on 4 vCPUs (AMD EPYC).", "The learned potential PET-OMat, screening and relaxations of candidate slabs, 5 runs (at most 128 atoms): from 45 s (1 face) to 3.5 min (14 faces) on 16 vCPUs, summing to 7.1 min.", "r²SCAN+rVV10 single point, 31 runs: from 8 s (14 atoms, 40 k-points) to 7.0 min (84 atoms, 32 k-points, cell with vacuum) on 16 vCPUs (AMD EPYC), summing to 38 min.", "r²SCAN+rVV10 single point, 4 runs: from 11 s (7 atoms, 54 k-points) to 18 s (14 atoms, 36 k-points) on 4 vCPUs (AMD EPYC), summing to 58 s.", "r²SCAN+rVV10 single point, 3 runs (7 atoms): from 8 s (64 k-points) to 1.7 min (1,024 k-points) on 4 vCPUs, summing to 2.0 min.", "r²SCAN+rVV10 single point (14 atoms, 36 k-points): 9 s on 16 vCPUs (Intel Xeon).", "r²SCAN+rVV10 relaxation in a fixed cell, 6 runs (cell with vacuum): from 32 s (28 atoms, 6 k-points, 5 steps) to 2.0 min (84 atoms, 4 k-points, 6 steps) on 16 vCPUs (AMD EPYC), summing to 7.8 min.", "r²SCAN+rVV10 single point with band energies, 3 runs (cell with vacuum): from 90 s (42 atoms, 8 k-points, bands at 18 k-points) to 2.9 min (84 atoms, 6 k-points, bands at 14 k-points) on 16 vCPUs (AMD EPYC), summing to 6.7 min.", "r²SCAN+rVV10 single point with band energies, 2 runs (7 atoms, bands at 1 k-point): 8 s (32 k-points) and 9 s (75 k-points) on 4 vCPUs (AMD EPYC).", "HSE06 single point with band energies (7 atoms, 75 k-points, bands at 4 k-points): 24 s on 16 vCPUs (AMD EPYC).", "HSE06 single point, 3 runs (cell with vacuum): from 1.7 min (28 atoms, 6 k-points) to 3.7 min (56 atoms, 4 k-points) on 16 vCPUs (AMD EPYC), summing to 9.0 min.", "Together these used 19 vCPU-hours.", "These runs were for 10 cuts of its faces together."]}}